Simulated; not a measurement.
{"formula": "Mn3SnN", "space_group": "Pm-3m", "property": "surface energy and work function", "of": {"face": "(1 1 0)", "terminations": ["MnSnN, with 2 Mn at 1.42 Å beneath it as cut", "2 Mn, with MnSnN at 1.42 Å beneath it as cut"]}, "method": {"name": "r²SCAN on a slab", "program": "dft", "known_error": "In our r²SCAN tests on four faces of Fe and Ni, work functions were 0.25 to 1.0 eV too low, and Fe's mean surface energy matched measurement; other magnets' are untested."}, "notes": ["The slab was started in the crystal's magnetic order, and no other was tried at the face.", "The surface stress is rough: in our test on one face of a metal, it went from 0.8 to 1.9 N/m with the mesh and the thickness.", "The moments are sizes, for each element's outermost atoms, however deep those lie. Each is within a sphere whose radius is about 0.4 of its atom's shortest bond, so a change in that bond at the face changes the value by that alone.", "The cut breaks 25.1 Mn–Mn (2.85 to 2.93 Å), 25.1 Mn–Sn (2.85 to 2.93 Å) and 8.4 Mn–N (2.04 Å) bonds per nm², for the two new faces together.", "The slab's two sides differ, so its energy and stress are their means, and any pair of numbers is in the order of the terminations.", "The slab is bare and stoichiometric. A learned potential (PET-OMat) chose its cut and starting positions, from which r²SCAN relaxed it, with its middle held. A reconstruction may have been missed, and no other thickness was tried.", "The values leave out spin–orbit coupling.", "The remaining notes are on the crystal's structure and ground state.", "A non-collinear magnetic order, of which none was calculated, may be lower.", "r²SCAN can give a metal moments that are too large, or that the real one lacks, and can choose the wrong order.", "r²SCAN's large moments on Mn made several metals' volumes over 5% too large in our tests."], "caution": "The crystal's structure or ground state is in some doubt; see the notes after the results.", "structure": {"cell": {"a": 4.087}, "sites": [["Mn", "3c", 0, 0.5, 0.5], ["Sn", "1a", 0, 0, 0], ["N", "1b", 0.5, 0.5, 0.5]], "relaxed_in": "r²SCAN", "starting_structure": "a calculated one from the Materials Project", "slab": {"atoms": 40, "thickness_A": 11.4, "surface_cell": {"a": 5.86, "b": 8.17, "gamma": 87.7}}}, "values": {"mean_surface_energy_J_per_m2": 1.27, "work_function_eV": [4.36, 3.94], "mean_tensile_surface_stress_averaged_over_directions_N_per_m": 1.3, "outer_atoms_move_out_from_slab_middle_A": [{"Mn": 0.01, "Sn": 0.12, "N": -0.17}, {"Mn": -0.04}], "moment_within_spheres_of_topmost_atoms_μB": [{"Mn": 3.47}, {"Mn": 3.61}], "their_moment_within_spheres_in_the_crystal_μB": [{"Mn": 3.17}, {"Mn": 3.17}]}, "ground_state": {"method": "r²SCAN", "program": "dft", "energy_above_hull_meV_per_atom": 0, "magnetic_order": "antiferromagnetic", "kind_of_order_is_decided_in_this_method": false}, "notes_on_the_results": {"notes": ["Another cut of this face gives 1.18 J/m².", "The remaining notes are on the crystal's structure and ground state.", "The magnetic order is undecided, since the lowest states are too close to rank with confidence.", "In its magnetic order, a distortion strains the crystal by up to 2.7%, which is averaged out in the structure that is given."]}, "run_times": {"this_property": ["The learned potential PET-OMat, first guess at the structure, which DFT may not use (10 atoms): 9 s on 4 vCPUs (AMD EPYC).", "The learned potential PET-OMat, screening and relaxations of candidate slabs, 3 runs (at most 96 atoms): from 36 s (1 face) to 1.9 min (7 faces) on 16 vCPUs (AMD EPYC), summing to 3.1 min.", "r²SCAN relaxation in a fixed cell, 5 runs (spin-polarised, cell with vacuum): from 44 s (30 atoms, 49 k-points, 5 steps) to 6.4 min (60 atoms, 28 k-points, 6 steps) on 16 vCPUs (AMD EPYC), summing to 12 min.", "r²SCAN single point, 9 runs (spin-polarised): from 45 s (10 atoms, 1,400 k-points) to 6.3 min (60 atoms, 60 k-points, cell with vacuum) on 16 vCPUs (AMD EPYC), summing to 19 min.", "Together these used 9.2 vCPU-hours.", "These runs were for 5 cuts of its faces together."]}}